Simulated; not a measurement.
{"formula": "C7H15N3O6", "space_group": "P1", "property": "orbital make-up of the electronic states", "method": {"name": "r²SCAN+rVV10, with Löwdin's projections of the states", "program": "our DFT code", "known_error": "In our tests on 61 crystals, our DFT code and VASP agreed within 0.05 eV on a centre and 1 point on a share nine times in ten, but another choice of orbitals often changes a share by 10 to 60% of itself, and typically moves a centre by 0.1 eV, or by 0.3 for an early metal's d and 0.7 for a metal's p."}, "notes": ["Our DFT code projects the states on free atoms' orbitals, made orthogonal by Löwdin's method, and our own script averages over energy, so counts and shares are approximate.", "A shell's centre is the mean energy of the middle 80% of its filled states, over all its element's atoms, and its marks are the means around their 10% and 90% points. Its count includes its share of the bonds, so a formally empty shell has one too.", "What a shell has below the lowest energy that is counted, as in the 2s bands of N, O and F, is left out, so its count can be short.", "Energies are from the valence-band top, and states are counted down to −12 eV. A shell may have gaps between its marks, so its centre is a mean and needn't be a level. Weight in a distant band can pull a mark far out, and the centre too.", "The shares of the highest filled and the lowest empty state are means over any states that are degenerate with them. Those within 0.3 eV can differ, since a flatter band nearby can outweigh that state.", "The rest of the states lies in shells that aren't named, such as most elements' outer s, or in no orbital, as between the atoms.", "The remaining notes are on the crystal's structure and ground state.", "In a crystal of molecules, the gap in r²SCAN+rVV10 was typically 35 to 45% narrower than by G₀W₀ in our tests."], "structure": {"cell": {"a": 4.691, "b": 7.338, "c": 8.365, "alpha": 114.17, "beta": 90.57, "gamma": 105.3}, "sites": [["C", "1a", 0, 0, 0], ["C", "1a", 0.0414, 0.7876, 0.8958], ["C", "1a", 0.1195, 0.1579, 0.9216], ["C", "1a", 0.287, 0.6884, 0.3113], ["C", "1a", 0.3389, 0.4883, 0.1766], ["C", "1a", 0.5007, 0.8755, 0.2957], ["C", "1a", 0.9243, 0.0839, 0.7477], ["H", "1a", 0.0556, 0.6856, 0.2917], ["H", "1a", 0.1272, 0.064, 0.1311], ["H", "1a", 0.2032, 0.2045, 0.4383], ["H", "1a", 0.2355, 0.8017, 0.5763], ["H", "1a", 0.2561, 0.555, 0.4912], ["H", "1a", 0.3486, 0.1633, 0.8963], ["H", "1a", 0.4456, 0.8674, 0.1656], ["H", "1a", 0.5713, 0.7587, 0.5367], ["H", "1a", 0.5704, 0.0964, 0.5451], ["H", "1a", 0.5932, 0.6446, 0.861], ["H", "1a", 0.7282, 0.8645, 0.3061], ["H", "1a", 0.7663, 0.9887, 0.0158], ["H", "1a", 0.8191, 0.4765, 0.7945], ["H", "1a", 0.8826, 0.2352, 0.4337], ["H", "1a", 0.911, 0.3898, 0.0609], ["O", "1a", 0.0935, 0.3007, 0.4387], ["O", "1a", 0.2942, 0.7708, 0.8655], ["O", "1a", 0.4837, 0.0703, 0.4245], ["O", "1a", 0.5799, 0.454, 0.1904], ["O", "1a", 0.7441, 0.181, 0.7395], ["O", "1a", 0.9434, 0.9184, 0.6236], ["N", "1a", 0.1139, 0.3633, 0.0468], ["N", "1a", 0.3443, 0.7017, 0.4917], ["N", "1a", 0.7991, 0.6236, 0.8495]], "relaxed_in": "r²SCAN+rVV10", "starting_structure": "a measured one from the Crystallography Open Database"}, "values": {"filled_shells": {"C 2p": {"electrons_per_atom": 2.4, "centre_eV": -5.37, "lower_mark_eV": -9.2, "upper_mark_eV": -2.1}, "H 1s": {"electrons_per_atom": 0.5, "centre_eV": -6.2, "lower_mark_eV": -9.7, "upper_mark_eV": -2.6}, "O 2p": {"electrons_per_atom": 4.8, "centre_eV": -3.06, "lower_mark_eV": -7.3, "upper_mark_eV": -0.4}, "N 2p": {"electrons_per_atom": 4.0, "centre_eV": -5.76, "lower_mark_eV": -9.3, "upper_mark_eV": -0.6}}, "shares_within_0.3_eV_of_the_valence_band_top_percent": {"O 2p": 67, "N 2p": 17, "C 2p": 12, "H 1s": 1, "the rest": 3}, "shares_within_0.3_eV_of_the_conduction_band_bottom_percent": {"C 2p": 51, "O 2p": 21, "N 2p": 15, "H 1s": 3, "the rest": 10}, "shares_of_the_highest_filled_state_percent": {"O 2p": 76, "C 2p": 11, "N 2p": 9, "H 1s": 1, "the rest": 3}, "shares_of_the_lowest_empty_state_percent": {"C 2p": 50, "O 2p": 19, "N 2p": 16, "H 1s": 3, "the rest": 11}}, "ground_state": {"method": "r²SCAN+rVV10", "program": "our DFT code", "energy_above_hull_meV_per_atom": 120, "magnetic_order": "none"}, "run_times": {"this_property": ["Our DFT code, r²SCAN+rVV10 single point with density of states (31 atoms, 96 k-points, 936-point k-mesh for the density of states): 2.0 min on 16 vCPUs (AMD EPYC)."]}}